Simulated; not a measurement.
{"formula": "Cr2FeRhN", "space_group": "Pmm2", "property": "orbital make-up of the electronic states", "method": {"name": "r²SCAN, with Löwdin's projections of the states", "program": "our DFT code", "known_error": "In our tests on 61 crystals, our DFT code and VASP agreed within 0.05 eV on a centre and 1 point on a share nine times in ten, but another choice of orbitals often changes a share by 10 to 60% of itself, and typically moves a centre by 0.1 eV, or by 0.3 for an early metal's d and 0.7 for a metal's p."}, "notes": ["Our DFT code projects the states on free atoms' orbitals, made orthogonal by Löwdin's method, and our own script averages over energy, so counts and shares are approximate.", "A shell's centre is the mean energy of the middle 80% of its filled states, over all its element's atoms, and its marks are the means around their 10% and 90% points. Its count includes its share of the bonds, so a formally empty shell has one too.", "What a shell has below the lowest energy that is counted, as in the 2s bands of N, O and F, is left out, so its count can be short.", "Energies are from the Fermi level, and states are counted down to −12 eV. A shell may have gaps between its marks, so its centre is a mean and needn't be a level. Weight in a distant band can pull a mark far out, and the centre too.", "Densities of states are of both spins, and are converged to about 5%, except beside narrow peaks and in dips. Those at the Fermi level are averaged over about 0.1 eV, so beside a steep edge they take in its tail.", "The rest of the states lies in shells that aren't named, such as most elements' outer s, or in no orbital, as between the atoms. Most metals' empty p shells aren't projected on, so their neighbours' counts and shares take in part of that weight.", "The remaining notes are on the crystal's structure and ground state.", "A non-collinear magnetic order, of which none was calculated, may be lower.", "r²SCAN can give a metal moments that are too large, or that the real one lacks, and can choose the wrong order.", "r²SCAN puts the magnetic metals Cr, Fe and Co too low in energy beside many of their compounds, so this crystal's energy above the hull may be too high."], "caution": "The crystal's structure or ground state is in some doubt; see the notes after the results.", "structure": {"cell": {"a": 3.866, "b": 3.892, "c": 3.919}, "sites": [["Cr", "1a", 0, 0, 0], ["Cr", "1c", 0.5, 0, 0.4615], ["Fe", "1b", 0, 0.5, 0.5283], ["Rh", "1d", 0.5, 0.5, 0.9884], ["N", "1a", 0, 0, 0.5061]], "relaxed_in": "r²SCAN", "starting_structure": "a calculated one from the Alexandria database"}, "values": {"filled_shells": {"Cr 3d": {"electrons_per_atom": 4.8, "centre_eV": -2.24, "lower_mark_eV": -5.5, "upper_mark_eV": -0.5}, "Fe 3d": {"electrons_per_atom": 6.4, "centre_eV": -3.66, "lower_mark_eV": -5.9, "upper_mark_eV": -1.1}, "Rh 4d": {"electrons_per_atom": 8.4, "centre_eV": -2.47, "lower_mark_eV": -4.1, "upper_mark_eV": -0.8}, "N 2p": {"electrons_per_atom": 4.3, "centre_eV": -6.22, "lower_mark_eV": -7.7, "upper_mark_eV": -2.8}}, "states_at_the_fermi_level_per_eV_per_atom": 0.61, "mean_states_per_eV_per_atom_in_ranges_from_the_fermi_level": {"−1.5 to 0 eV": 1.02, "−0.3 to 0 eV": 0.65, "0 to 0.3 eV": 0.58, "0 to 1.5 eV": 0.77}, "shares_at_the_fermi_level_percent": {"Cr 3d": 45, "Fe 3d": 21, "Rh 4d": 17, "N 2p": 4, "the rest": 14}, "states_at_the_fermi_level_per_eV_per_atom_of_its_element": {"Cr 3d": 0.69, "Fe 3d": 0.63, "Rh 4d": 0.51, "N 2p": 0.11}}, "ground_state": {"method": "r²SCAN", "program": "our DFT code", "energy_above_hull_meV_per_atom": 177, "magnetic_order": "antiferromagnetic", "kind_of_order_is_decided_in_this_method": false}, "notes_on_the_results": {"notes": ["Within 1.5 eV of the Fermi level the density of states, per eV and atom and averaged over about 0.1 eV, is highest (1.55) at −1.35 eV. It stays above half of that from −1.73 to −0.28 eV, which reaches beyond those 1.5 eV. Within 1.5 eV of the Fermi level it is lowest (0.54) at +0.25 eV.", "The remaining notes are on the crystal's structure and ground state.", "The crystal's relaxation began in space group P4/mmm with 5 atoms in the primitive cell, and didn't keep that symmetry.", "The magnetic order is undecided, since the lowest states are too close to rank with confidence."]}, "run_times": {"this_property": ["Our DFT code, r²SCAN single point with density of states (10 atoms, 405 k-points, 2,601-point k-mesh for the density of states, spin-polarised): 52 s on 16 vCPUs (AMD EPYC)."]}}